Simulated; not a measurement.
{"formula": "Rh2Si", "space_group": "Fm-3m", "property": "relaxed structure and formation energy", "method": {"name": "r²SCAN", "program": "dft", "known_error": "On alloys and other crystals with few anions or none in our tests, it missed measured formation enthalpies by 0.05 eV per atom and volumes by 1.5% on average. Its competing phases and elements may have used any of our builds. Put on one zero, their energies agreed within 0.13 meV per atom in nine of ten, but about one magnetic run in fifty ended in another state."}, "notes": ["A learned potential took the relaxation's first steps, and DFT finished it. No distortion of lower symmetry was looked for, except any that an order of spins or orbitals brings, so the crystal may be unstable against one.", "The hull is built from a list of measured and predicted phases of these elements, in the same method. Most of those were relaxed by a learned potential and then loosely by DFT, which in a few left the potential's cell as it was.", "In our tests the cohesive energies of 22 transition metals missed by 0.4 eV per atom on average, and a compound carries its elements' errors in proportion.", "The states at the Fermi level are averaged over about 0.1 eV.", "The formation energy is relative to fcc Rh and diamond Si."], "structure": {"cell": {"a": 5.572}, "sites": [["Rh", "8c", 0.25, 0.25, 0.25], ["Si", "4a", 0, 0, 0]], "relaxed_in": "r²SCAN", "before_relaxation": {"source": "a calculated one from the Alexandria database", "space_group": "Fm-3m", "cell": {"a": 5.62}, "sites": [["Rh", "8c", 0.25, 0.25, 0.25], ["Si", "4a", 0, 0, 0]]}}, "values": {"formation_energy_eV_per_atom": -0.744, "energy_above_hull_meV_per_atom": 0, "cohesive_energy_eV_per_atom": 5.93, "band_gap_eV": 0.0, "states_at_fermi_level_per_eV_per_atom": 0.58, "unenhanced_sommerfeld_coefficient_mJ_per_K2_per_mol_of_atoms": 1.37, "density_g_per_cm3": 8.98, "volume_Å3_per_atom": 14.42, "magnetic_order": "none", "dimensions_of_bonding": 3, "is_polar": false, "nearest_neighbours_Å": {"Rh–Si": 2.41}, "neighbours": {"Rh": "4 Si at 2.41 Å and 6 Rh at 2.79 Å", "Si": "8 Rh at 2.41 Å [cube]"}, "shortest_distances_of_other_pairs_Å": {"Si–Si": 3.94}, "lowest_mixture_of_other_formulas": [{"formula": "Rh3Si2", "space_group": "P-3m1", "share_of_atoms": 0.833, "formation_energy_eV_per_atom": -0.858, "structure_is_from": "the Materials Project"}, {"formula": "Rh", "share_of_atoms": 0.167}], "energy_above_that_mixture_meV_per_atom": -29}, "measured": ["Measured on Rh2Si (α-Co2Si type, Pnma): density 9.9 g/cm³."], "notes_on_the_results": {"notes": ["Another structure of this formula, one from the Materials Project in space group Pnma, lies 5 meV per atom below the crystal, which counts as a tie, and its volume is about 9% smaller.", "No lower state came from starting with parallel spins."]}, "run_times": {"relaxation_and_ground_state": ["The learned potential PET-MAD, first guess at the structure, which DFT may not use (3 atoms): 8 s on 4 vCPUs (AMD EPYC).", "r²SCAN single point, 4 runs (3 atoms): from 4 s (9×9×9 k-mesh, light settings) to 5 s (9×9×9 k-mesh, spin-polarised, light settings) on 4 vCPUs (AMD EPYC), summing to 19 s.", "r²SCAN relaxation, 2 runs (3 atoms, 5 steps): 6 s (1,024 k-points) and 10 s (17×17×17 k-mesh) on 4 vCPUs (AMD EPYC).", "r²SCAN single point with band energies (3 atoms, 1,024 k-points, bands at 177 k-points): 6 s on 4 vCPUs (AMD EPYC).", "Together these used 3.3 vCPU-minutes."]}}